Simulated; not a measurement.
{"formula": "Y2NiPtO6", "space_group": "P2_1/c", "property": "orbital make-up of the electronic states", "method": {"name": "r²SCAN+U (U = 2.4 eV on Ni), with Löwdin's projections of the states", "program": "our DFT code", "known_error": "In our tests on eleven compounds of Cr to Ni, VASP's U, which acts on other orbitals than our DFT code's, gave the d states 1 to 9 points more of the valence edge, in one made the lowest empty state another band's, and moved the d states' centre up by up to 0.4 eV and the anion's p down by up to 0.6 in the five where those were compared, while another choice of orbitals often changes a share by 10 to 60% of itself."}, "notes": ["Our DFT code projects the states on free atoms' orbitals, made orthogonal by Löwdin's method, and our own script averages over energy, so counts and shares are approximate.", "A shell's centre is the mean energy of the middle 80% of its filled states, over all its element's atoms, and its marks are the means around their 10% and 90% points. Its count includes its share of the bonds, so a formally empty shell has one too.", "What a shell has below the lowest energy that is counted, as in the 2s bands of N, O and F, is left out, so its count can be short.", "Energies are from the valence-band top, and states are counted down to −12 eV. A shell may have gaps between its marks, so its centre is a mean and needn't be a level. Weight in a distant band can pull a mark far out, and the centre too.", "The U lowers the filled states of the shell that it acts on and raises the empty ones, so these figures depend on its size.", "The shares of the highest filled and the lowest empty state are means over any states that are degenerate with them. Those within 0.3 eV can differ, since a flatter band nearby can outweigh that state.", "The rest of the states lies in shells that aren't named, such as most elements' outer s, or in no orbital, as between the atoms. Most metals' empty p shells aren't projected on, so their neighbours' counts and shares take in part of that weight.", "The d shell of Y is wide enough to take in part of the neighbours' states, so its weight in the filled states can be too high.", "These states are calculated without spin–orbit coupling, which would split Pt 5d.", "The remaining notes are on the crystal's structure and ground state.", "In our tests on oxides of divalent Mn or Ni, the gap in r²SCAN with a U was mostly too narrow, by up to 1.8 eV.", "r²SCAN+U can choose the wrong magnetic order, or give one to a crystal that really has none."], "structure": {"cell": {"a": 5.278, "b": 5.7, "c": 9.252, "beta": 124.73}, "sites": [["Y", "4e", 0.2736, 0.078, 0.7495], ["Ni", "2a", 0, 0, 0], ["Pt", "2d", 0.5, 0, 0.5], ["O", "4e", 0.1276, 0.047, 0.2513], ["O", "4e", 0.2456, 0.6907, 0.0594], ["O", "4e", 0.3799, 0.1956, 0.0607]], "relaxed_in": "r²SCAN+U (U = 2.4 eV on Ni)", "starting_structure": "a calculated one from the Alexandria database"}, "values": {"filled_shells": {"Y 4d": {"electrons_per_atom": 1.2, "centre_eV": -3.85, "lower_mark_eV": -6.2, "upper_mark_eV": -1.4}, "Ni 3d": {"electrons_per_atom": 8.2, "centre_eV": -3.25, "lower_mark_eV": -5.8, "upper_mark_eV": -1.3}, "Pt 5d": {"electrons_per_atom": 7.7, "centre_eV": -3.9, "lower_mark_eV": -6.5, "upper_mark_eV": -0.5}, "O 2p": {"electrons_per_atom": 5.0, "centre_eV": -3.33, "lower_mark_eV": -6.1, "upper_mark_eV": -1.0}}, "shares_within_0.3_eV_of_the_valence_band_top_percent": {"O 2p": 57, "Pt 5d": 34, "Ni 3d": 4, "Y 4d": 2, "the rest": 2}, "shares_within_0.3_eV_of_the_conduction_band_bottom_percent": {"Pt 5d": 37, "O 2p": 27, "Ni 3d": 22, "Y 4d": 4, "the rest": 10}, "shares_of_the_highest_filled_state_percent": {"O 2p": 58, "Pt 5d": 33, "Ni 3d": 6, "Y 4d": 2, "the rest": 2}, "shares_of_the_lowest_empty_state_percent": {"Ni 3d": 38, "Pt 5d": 32, "O 2p": 20, "Y 4d": 3, "the rest": 6}, "other_spins_edge_below_the_valence_band_top_eV": 0.19, "other_spins_edge_above_the_conduction_band_bottom_eV": 0.1, "top_and_bottom_have_opposite_spins": true}, "ground_state": {"method": "r²SCAN+U", "program": "our DFT code", "energy_above_hull_meV_per_atom": 23, "magnetic_order": "ferromagnetic"}, "run_times": {"this_property": ["Our DFT code, r²SCAN+U single point with density of states (20 atoms, 100 k-points, 880-point k-mesh for the density of states, spin-polarised): 2.1 min on 16 vCPUs (AMD EPYC)."]}}